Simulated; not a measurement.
{"formula": "Sr2In2O5", "space_group": "C2/m", "property": "point defect", "of": {"defect": "interstitial In"}, "method": {"name": "HSE06 supercell at one k-point, with the atoms held where r²SCAN left them after a search in PBEsol, and corrected for its size", "program": "VASP 6.6.1, with our DFT code for the band gap and the permittivities, and pydefect 0.10.1 for the correction"}, "notes": ["Charges from +3 to +1 were calculated, in a supercell of 72 atoms whose images lie 10.6 Å apart. There, at one mean-value k-point, away from Γ, VASP relaxed eight defect structures with PBEsol, and then, with r²SCAN, the best at each charge that the defect held. A relaxation stops, often at its first step in the second functional, once it is predicted to gain under 4 meV more in the first or 8 meV in the second, and that gain is counted. One that runs out of steps may have up to 50 meV left. The size correction (after Kumagai and Oba) uses a static permittivity of 10.8 to 18.6 by axis.", "Only its likeliest places were calculated, so a lower one may have been missed. Only the nearest neighbours are listed, so longer bonds may be left out.", "The remaining notes are on the crystal's structure and ground state.", "The gap of an oxide of Zn, Cd, In or tetravalent Sn in r²SCAN is often half the real one."], "caution": "Some of these results are doubtful; see the notes after them.", "values": {"host_band_gap_eV": 3.03, "stable_charges": null, "transition_levels": [{"charges": "+3/+1", "above_valence_band_eV": null, "below_conduction_band_eV": null}, {"charges": "+1/0", "above_valence_band_eV": null, "below_conduction_band_eV": null}]}, "structure": {"cell": {"a": 11.621, "b": 4.124, "c": 6.694, "beta": 123.84}, "sites": [["Sr", "4i", 0.3756, 0, 0.7252], ["In", "4i", 0.1117, 0, 0.8079], ["O", "2a", 0, 0, 0], ["O", "4i", 0.122, 0, 0.4998], ["O", "4i", 0.3497, 0, 0.0836]], "relaxed_in": "r²SCAN", "starting_structure": "a calculated one from the Alexandria database"}, "ground_state": {"method": "r²SCAN", "program": "our DFT code", "energy_above_hull_meV_per_atom": 87, "magnetic_order": "none"}, "notes_on_the_results": {"notes": ["VASP then ran HSE06 on four of the defect's structures and on the perfect cell, with the atoms held. Those are the states that were stable in r²SCAN or might become so, and the hybrid hasn't tested any other charge. The valence-band top is the perfect cell's highest level, moved by r²SCAN's step from its k-point to the true top, and the gap of 3.0 eV is HSE06's by our DFT code.", "As the Fermi level rises through the gap, the defect's charge seems to go from +3 to +1, then 0. (+3/+1) isn't settled: at a charge of +2, the study in r²SCAN, with self-interaction taken out, traps its electron, and the hybrid binds it less than that study does, and by under 0.6 eV if at all, on a structure from that study. Whatever that state's energy, the charges +3 and +1 cross 2.83 eV above the valence-band top and 0.20 eV below the conduction-band bottom. The charge of +1 may not be stable at all, since the state at a charge of +2 may lie lower. (+1/0) is shallow: no supercell had that charge, and a hydrogen-like model with a calculated band mass of 0.3 free-electron masses binds it by roughly 0.022 eV. No negative state was found to be stable in the gap.", "Counting from the valence-band top, the study from r²SCAN's energies, in the same gap, has (+3/+2) at 2.60 eV; (+2/+1) unsettled at 2.98 eV; (+1/0) shallow, about 0.022 eV from the conduction-band bottom by a hydrogen-like model. That study's energy at a charge of +2 isn't plain r²SCAN's, whose self-interaction tends to spread a carrier. The trapped electron's energy is taken from its orbital, as calculated in the same structure without that carrier. Not all of that study's levels are settled.", "At a charge of +3, it has 6 O at 2.20 Å. At a charge of +1, it has 6 O at 2.47 to 2.54 Å, 4 In at 2.85 Å and 2 Sr at 2.93 Å.", "With self-interaction taken out, the study in r²SCAN traps an electron 0.43 eV from the conduction-band bottom, at a charge of +2. Methods can differ by half an eV or more on such a carrier, even on one structure.", "No run was made at a charge of 0, so a deeper state there isn't ruled out. No run was made at a negative charge, since the search stops where PBEsol shows no level of the defect's own for more electrons, so such a state isn't ruled out.", "These further numbers aren't settled. A state at a charge of +2 isn't counted, since a carrier is bound less than in r²SCAN with its self-interaction taken out. If it is counted, then by HSE06's own states, at +3, +2 and +1, (+3/+2) lies 0.05 eV inside the conduction band. At a charge of +2 another structure lies 0.18 eV lower, but there a carrier has a wide orbital, which in so small a cell gains too much by exchange with itself.", "HSE06 often makes so wide a gap too narrow, by a few tenths of an eV or, in the widest, by over 2 eV, so levels may lie further from one edge or both than is given, and one just inside the true gap may be missed.", "The remaining notes are on the crystal's structure and ground state.", "Another structure of this formula, a measured one (COD 2002271) in space group Ima2, lies 41 meV per atom below the crystal."], "on_the_method": {"known_error": "This sort of defect wasn't checked systematically, but donors' levels deeper than 0.1 eV were 0.3 eV from measured ones on average, and anion vacancies' 0.5 eV."}}, "run_times": {"this_property": ["Our DFT code, r²SCAN single point (9 atoms, 72 k-points): 4 s on 4 vCPUs (AMD EPYC).", "Our DFT code, HSE06 single point with band energies (9 atoms, 72 k-points, bands at 3 k-points): 80 s on 16 vCPUs (Intel Xeon).", "Our DFT code, r²SCAN single point with band energies (9 atoms, 135 k-points, bands at 4 k-points): 4 s on 4 vCPUs (AMD EPYC).", "Our DFT code, r²SCAN DFPT Γ-point phonons, permittivity and Born charges with their ground state (9 atoms, 120 k-points, further k-points of its own for the field's response): 32 s on 16 vCPUs (AMD EPYC).", "pydefect, finite-size charge corrections, 19 runs: 2 to 3 s each on 4 vCPUs (AMD EPYC), summing to 44 s.", "Its runs, timed or not, include those on the perfect crystal, and the semilocal search for the defect's structures."]}}